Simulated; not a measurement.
{"formula": "Tm2ZnS4", "space_group": "Pnma", "property": "lattice thermal conductivity", "of": {"temperature_K": 300}, "method": {"name": "the phonons' Boltzmann equation with three-phonon, four-phonon and isotope scattering, and wave-like tunnelling between branches, on forces from r²SCAN", "program": "Our DFT code, phono3py 4.13 and FourPhonon 1.3, with our own scripts for the force constants", "known_error": "In our test of r²SCAN near 300 K on 44 crystals that are bonded in three dimensions, it lay typically 13% above single crystals' measured values and 50% above polycrystals', and one in ten was off by a factor of 2."}, "notes": ["The conductivity is a mean over directions, for the perfect lattice as it is at 0 K, whether or not that survives to this temperature.", "The force constants were fitted to the forces in 50 randomly displaced supercells, with Born charges found by perturbation theory in our DFT code with r²SCAN.", "The strongest bonds set the cubic forces' share, which says little of a loosely held atom.", "The carriers' medians are weighted by the heat that each mode carries, and that of the free path needn't be the product of the other two. These medians follow whichever modes still carry the heat, so more scattering can raise them.", "Branches are counted from the lowest at each wavevector.", "The phonons' mesh has 189 wavevectors, and a listed mode's share of the heat is that of all its equivalent wavevectors together. The modes nearest Γ also stand for the longer waves that the mesh misses, so their shares, and those of the lowest frequencies, depend on the mesh.", "Tunnelling between branches is in the conductivity, and is left out of the shares of the heat and of the medians.", "The 4f levels of Tm, which scatter phonons and hold heat in a real crystal, are left out.", "An element's sites are numbered in the order in which the structure lists them.", "Wavevectors q are in the reciprocal axes of the conventional cell.", "Our tests of these vibrations against measurement had no crystal with a partly filled 4f shell in the core.", "The remaining notes are on the crystal's structure and ground state.", "Tm is calculated as trivalent, with its 4f electrons held in the core, so their moment and levels are left out. Its PAW file is pslibrary's, regenerated with an added f projector that was set by agreement with VASP.", "Tm's empty 4f level may really lie below the conduction band, and narrow the gap.", "The gap in r²SCAN is usually too narrow, unless a real 4f level lies inside it."], "caution": "The crystal's structure or ground state is in some doubt; see the notes after the results.", "values": {"conductivity_W_per_m_K": 4.5, "conductivity_by_axis_W_per_m_K": {"a": 3.6, "b": 5.1, "c": 4.9}, "isotopically_pure_conductivity_W_per_m_K": 4.6, "conductivity_in_100_nm_grains_W_per_m_K": 2.1, "conductivity_by_axis_within_one_100_nm_grain_W_per_m_K": {"a": 1.7, "b": 2.5, "c": 2.2}, "frequency_below_which_heat_is_carried_in_100_nm_grains_cm-1": {"50%": 44, "90%": 101}, "percent_of_heat_by_the_lowest_three_branches_in_100_nm_grains": 54, "lattice_thermal_diffusivity_mm2_per_s": 2.7, "isochoric_heat_capacity_MJ_per_m3_K": 1.66, "heat_carriers": {"median_free_path_nm": 130, "median_speed_km_per_s": 2.2, "median_lifetime_ps": 54, "percent_of_heat_capacity_that_carries_half_the_heat": 0.41}, "frequency_below_which_heat_is_carried_cm-1": {"50%": 32, "90%": 70}, "percent_of_heat_by_frequency_cm-1": {"0 to 20": 13, "20 to 30": 34, "30 to 40": 17, "40 to 50": 16, "50 to 60": 6, "60 to 70": 4, "70 to 80": 2, "80 to 90": 2, "90 to 100": 1, "over 100": 5}, "percent_of_heat_by_branch": {"1": 25, "2": 31, "3": 16, "4": 4, "5": 6, "6": 2, "7 to 84": 16}, "modes_that_carry_the_most_heat": [{"branch": 3, "at": "q = (0, 0, 1/9)", "equivalent_wavevectors": 2, "frequency_cm-1": 29, "speed_km_per_s": 4.8, "lifetime_ps": 100, "percent_of_heat": 5.4}, {"branch": 2, "at": "q = (0, 1/7, 1/9)", "equivalent_wavevectors": 4, "frequency_cm-1": 22, "speed_km_per_s": 2.4, "lifetime_ps": 190, "percent_of_heat": 4.8}, {"branch": 3, "at": "q = (0, 1/7, 0)", "equivalent_wavevectors": 2, "frequency_cm-1": 28, "speed_km_per_s": 4.5, "lifetime_ps": 92, "percent_of_heat": 4.6}, {"branch": 2, "at": "q = (1/3, 1/7, 1/9)", "equivalent_wavevectors": 8, "frequency_cm-1": 28, "speed_km_per_s": 2.1, "lifetime_ps": 85, "percent_of_heat": 3.6}, {"branch": 2, "at": "q = (0, 0, 1/9)", "equivalent_wavevectors": 2, "frequency_cm-1": 15, "speed_km_per_s": 2.4, "lifetime_ps": 230, "percent_of_heat": 3.1}, {"branch": 3, "at": "q = (0, 1/7, 1/9)", "equivalent_wavevectors": 4, "frequency_cm-1": 39, "speed_km_per_s": 4.3, "lifetime_ps": 37, "percent_of_heat": 3.0}, {"branch": 2, "at": "q = (1/3, 0, 1/9)", "equivalent_wavevectors": 4, "frequency_cm-1": 24, "speed_km_per_s": 2.2, "lifetime_ps": 110, "percent_of_heat": 2.9}, {"branch": 5, "at": "q = (1/3, 1/7, 0)", "equivalent_wavevectors": 4, "frequency_cm-1": 46, "speed_km_per_s": 3.9, "lifetime_ps": 34, "percent_of_heat": 2.8}], "heat_capacity_weighted_anharmonic_linewidth_percent_of_frequency": 2.0, "cubic_forces_at_classical_thermal_displacements_percent_of_harmonic": 20, "four_phonon_percent_of_heat_carrying_phonons_scattering": 7, "tunnelling_percent_of_conductivity": 4}, "structure": {"cell": {"a": 13.311, "b": 7.748, "c": 6.253}, "sites": [["Tm", "4a", 0, 0, 0], ["Tm", "4c", 0.2345, 0.25, 0.4962], ["Zn", "4c", 0.4084, 0.25, 0.912], ["S", "4c", 0.0707, 0.25, 0.7442], ["S", "4c", 0.4099, 0.25, 0.2761], ["S", "8d", 0.1681, 0.5121, 0.2436]], "relaxed_in": "r²SCAN", "starting_structure": "a measured one from the Crystallography Open Database"}, "ground_state": {"method": "r²SCAN", "program": "our DFT code", "energy_above_hull_meV_per_atom": 10, "magnetic_order_without_4f_moments": "none"}, "notes_on_the_results": {"notes": ["The conductivity would be 8% higher without four-phonon scattering, and unchanged in the relaxation-time approximation.", "Our own correction for the longest sound waves, which phono3py's mesh samples poorly, gives 18% of the conductivity.", "The grains' walls are taken to scatter every phonon. The conductivity in grains includes 0.18 W/(m K) of tunnelling, which was calculated again with the walls' scattering added to the modes' widths. The values by axis within one grain include tunnelling.", "Tunnelling isn't calculated again for the mean values without four-phonon scattering and with one isotope of each element, but is held at 0.17 W/(m K).", "By the fitted force constants, the lowest optical mode at Γ is 41 cm⁻¹, with 79% of its kinetic energy on Tm (72% on Tm1) and 17% on S (11% on S1); and the lowest mode of the waves that double the cell, at q = (1/2, 0, 0), is 28 cm⁻¹, moving the atoms mostly along b, with 67% of its kinetic energy on Tm (35% on Tm1 and 32% on Tm2), 22% on S (10% on S3) and 11% on Zn. Under 40 cm⁻¹ the fit can be off by tens of cm⁻¹, and can hide a weak instability. A mode can be low because its atoms are heavy, so these shares needn't show which atom is held most loosely.", "A separate calculation of its harmonic spectrum, by frozen waves, found no imaginary mode at its own wavevectors.", "The remaining notes are on the crystal's structure and ground state.", "Learned potentials relaxed some other structures of this formula and put them higher, and DFT didn't calculate them, so one may still be lower."]}, "run_times": {"this_property": ["Drawing of randomly displaced supercells: 3 s on 4 vCPUs (AMD EPYC).", "Our DFT code, r²SCAN single point, 54 runs: from 17 s (112 atoms, 2 k-points) to 84 s (140 atoms, 2×2×2 k-mesh) on 16 vCPUs (AMD EPYC), summing to 32 min.", "Our DFT code, r²SCAN DFPT permittivity and Born charges with their ground state (28 atoms, 24 k-points, 192-point k-mesh for the field's response in a reduced basis): 5.2 min on 16 vCPUs (AMD EPYC).", "phono3py and FourPhonon, phonon Boltzmann transport with three-phonon scattering and randomly sampled four-phonon processes, after a fit of force constants to given forces (28 atoms, 189 three-phonon q-points): 4.8 min on 16 vCPUs (AMD EPYC).", "Together these used 11 vCPU-hours."]}}